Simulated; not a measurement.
{"formula": "CsInCl3", "space_group": "I4/m", "property": "relaxed structure and ground state", "method": {"name": "revPBE", "program": "dft", "in_general": "The crystal is relaxed with density functional theory in a plane-wave PAW code, using revPBE, a GGA functional, with spin. DFT starts from a learned potential's guess (PET-MAD or PET-OMat) where that lies near the starting structure, and from the starting structure too where the guess goes far. A few collinear magnetic orders are tried wherever a moment survives, and the relaxation keeps the starting symmetry unless such an order lowers it. All this is at 0 K, for perfectly ordered crystals, without zero-point energy, spin–orbit coupling, a Hubbard U or long-range dispersion forces."}, "structure": {"cell": {"a": 8.052, "c": 11.518}, "sites": [["Cs", "4d", 0, 0.5, 0.25], ["In", "2a", 0, 0, 0], ["In", "2b", 0, 0, 0.5], ["Cl", "4e", 0, 0, 0.2254], ["Cl", "8h", 0.1865, 0.7375, 0]], "relaxed_in": "revPBE", "starting_structure": "a calculated one from the Open Quantum Materials Database", "before_relaxation": {"space_group": "I4/m", "cell": {"a": 17.144, "c": 11.125}, "sites": [["Cs", "4d", 0, 0.5, 0.25], ["Cs", "16i", 0.1081, 0.2121, 0.2206], ["In", "2a", 0, 0, 0], ["In", "2b", 0, 0, 0.5], ["In", "8h", 0.0928, 0.6943, 0], ["In", "8h", 0.244, 0.4163, 0], ["Cl", "4e", 0, 0, 0.2711], ["Cl", "8h", 0.0482, 0.8363, 0], ["Cl", "8h", 0.0486, 0.351, 0], ["Cl", "8h", 0.1374, 0.5544, 0], ["Cl", "8h", 0.2351, 0.7421, 0], ["Cl", "8h", 0.3642, 0.5626, 0], ["Cl", "16i", 0.0942, 0.6995, 0.2325]]}}, "values": {"volume_Å3_per_atom": 37.34, "density_g_per_cm3": 3.15, "formation_energy_eV_per_atom": -1.445, "band_gap_eV": 2.06, "least_direct_gap_eV": 2.54, "magnetic_order": "none"}, "notes_on_the_results": {"notes": ["Relaxed CsInCl₃: space group I4/m, 10 atoms in the primitive cell, 37.34 Å³ per atom, 3.15 g/cm³", "The crystal began in space group I4/m with 50 atoms in the primitive cell, and ended within 0.03 Å of this higher symmetry.", "Neighbours: Cs has 12 Cl (4 at 3.77, 4 at 4.04 and 4 at 4.37 Å) [distorted CsCl₁₂ cuboctahedron]. In1 has 6 Cl (4 at 2.59 and 2 at 2.60 Å) [InCl₆ octahedron]. In2 has 6 Cl (2 at 3.16 and 4 at 3.17 Å) [InCl₆ octahedron]. Cl1 has 2 In at 2.60 and 3.16 Å (180° apart) and 4 Cs at 4.04 Å. Cl2 has 2 In at 2.59 and 3.17 Å (163° apart) and 4 Cs (2 at 3.77 and 2 at 4.37 Å).", "DFT ends in this structure from a learned potential's guess, which lay near the starting structure.", "Formation energy: −1.445 eV per atom, from bcc Cs (space group Im-3m), tetragonal In (space group I4/mmm) and Cl₂ molecules.", "Magnetism: no moments survive from a start with parallel spins.", "Band gap (revPBE): 2.06 eV, indirect, from the zone-boundary point k = (0, 0, 1) to the zone-boundary point k = (0.5, 0, 0.5). The least direct gap is 2.54 eV, at a point near k = (0.39, 0.09, 0.71). Here k is in the reciprocal axes of the conventional cell."]}, "run_times": {"this_calculation": ["The learned potential PET-MAD, first guess at the structure, which DFT may not use (50 atoms): 18 s on 4 vCPUs (AMD EPYC).", "revPBE single point (50 atoms, 2×2×2 k-mesh, spin-polarised): 32 s on 16 vCPUs (AMD EPYC).", "revPBE single point (10 atoms, 3×3×3 k-mesh, spin-polarised): 7 s on 4 vCPUs (AMD EPYC).", "revPBE relaxation, 4 runs: from 7 s (10 atoms, 5×5×5 k-mesh, 2 steps) to 3.4 min (50 atoms, 2×2×2 k-mesh, 17 steps) on 16 vCPUs, summing to 4.2 min.", "revPBE relaxation (10 atoms, 3×3×3 k-mesh, 2 steps): 6 s on 4 vCPUs (AMD EPYC).", "revPBE single point with band energies, 4 runs (10 atoms, 3×3×3 k-mesh): from 6 s (bands at 8 k-points) to 16 s (bands at 70 k-points) on 4 vCPUs (AMD EPYC), summing to 47 s.", "Together these used 81 vCPU-minutes."]}}